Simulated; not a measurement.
{"formula": "NbSe2Br2", "space_group": "C2/m", "property": "Seebeck coefficient against doping and temperature", "of": {"carriers": "electrons"}, "method": {"name": "Boltzmann equation at a constant relaxation time, on r²SCAN's bands with spin–orbit coupling and without rVV10", "program": "The DFT code and BoltzTraP2 26.3.1", "known_error": "In our only tests with gaps over 1 eV in r²SCAN, on three oxides and TiCoSb, whose gaps reach 2.2 eV, it fell short of all 14 measured coefficients, typically by a third."}, "notes": ["BoltzTraP2 interpolated the bands from 581 k-points that symmetry leaves distinct, and misses further points near the edges by about 1 meV.", "Each mass is that of one parabolic band with as many electrons and the same conductivity or Seebeck coefficient. Those are of the electrons alone, and count the undoped crystal's own among them.", "While one sign of carrier conducts, the coefficient depends on how the relaxation time changes with energy, and not on its length. The second set of values has scattering in proportion to the density of states, which in doped crystals missed measurements by more, nearly always falling short, and sometimes had the wrong sign.", "The highest power factor is sought among the dopings of 10¹⁷ to 10²¹ per cm³ that give the coefficient the carriers' own sign, and leave the Fermi level within 0.5 eV of the gap.", "Doping only moves the Fermi level in the static crystal's bands, which is crude at 10²¹ per cm³. Phonon drag and polarons are left out, and whether the crystal can be so doped or so heated isn't calculated."], "caution": "Some of these results are doubtful; see the notes after them.", "values": {"net_doping_per_cm3": [1e+18, 1e+19, 1e+20, 1e+21], "seebeck_coefficient_microvolt_per_K": {"300 K": [-686, -488, -290, -100], "600 K": [-739, -541, -342, -142], "900 K": [-540, -557, -365, -162]}, "seebeck_coefficient_with_scattering_by_density_of_states_microvolt_per_K": {"300 K": [-664, -467, -272, -100], "600 K": [-743, -546, -348, -158], "900 K": [-552, -573, -381, -184]}, "seebeck_coefficient_by_axis_microvolt_per_K": {"best conducting": {"300 K": [-689, -490, -293, -101], "600 K": [-742, -543, -345, -144], "900 K": [-703, -564, -366, -163]}, "second": {"300 K": [-672, -474, -276, -85], "600 K": [-721, -525, -326, -126], "900 K": [117, -500, -350, -149]}, "third": {"300 K": [-667, -469, -272, -86], "600 K": [-724, -527, -329, -132], "900 K": [13, -516, -354, -154]}}, "conductivity_over_relaxation_time_1e18_per_ohm_m_s": {"300 K": [0.032, 0.32, 3.2, 29], "600 K": [0.029, 0.28, 2.8, 27], "900 K": [0.049, 0.26, 2.6, 24]}, "conductivity_over_relaxation_time_by_axis_1e18_per_ohm_m_s": {"best conducting": {"300 K": [0.083, 0.83, 8.2, 77], "600 K": [0.076, 0.75, 7.5, 71], "900 K": [0.12, 0.7, 6.9, 65]}, "second": {"300 K": [0.0087, 0.087, 0.85, 7.0], "600 K": [0.0069, 0.069, 0.68, 5.9], "900 K": [0.022, 0.06, 0.57, 5.1]}, "third": {"300 K": [0.0041, 0.041, 0.4, 3.2], "600 K": [0.0032, 0.032, 0.31, 2.7], "900 K": [0.0087, 0.028, 0.27, 2.4]}}, "undoped_seebeck_coefficient_microvolt_per_K": {"600 K": -478, "900 K": -376}, "undoped_seebeck_coefficient_with_scattering_by_density_of_states_microvolt_per_K": {"600 K": -370, "900 K": -385}, "undoped_seebeck_coefficient_by_axis_microvolt_per_K": {"best conducting": {"600 K": -998, "900 K": -717}, "second": {"600 K": 568, "900 K": 377}, "third": {"600 K": 419, "900 K": 306}}, "undoped_conductivity_over_relaxation_time_1e18_per_ohm_m_s": {"600 K": 0.00077, "900 K": 0.036}, "undoped_conductivity_over_relaxation_time_by_axis_1e18_per_ohm_m_s": {"best conducting": {"600 K": 0.0015, "900 K": 0.074}, "second": {"600 K": 0.00059, "900 K": 0.025}, "third": {"600 K": 0.0002, "900 K": 0.0095}}, "undoped_carriers_of_each_sign_per_cm3": {"600 K": 1.9e+16, "900 K": 1e+18}, "fermi_level_above_the_conduction_band_bottom_eV": {"300 K": [-0.15, -0.09, -0.03, 0.06], "600 K": [-0.34, -0.22, -0.1, 0.05], "900 K": [-0.51, -0.37, -0.19, 0.02]}, "conductivity_mass_in_electron_masses": {"300 K": [0.88, 0.88, 0.89, 0.96], "600 K": [0.99, 0.99, 0.99, 1.1], "900 K": [1.1, 1.1, 1.1, 1.2]}, "seebeck_mass_in_electron_masses": {"300 K": [4.5, 4.4, 4.4, 3.6], "600 K": [3.4, 3.4, 3.3, 2.8], "900 K": [2.7, 2.7, 2.6, 2.3]}, "highest_power_factor_over_relaxation_time_1e10_W_per_m_K2_s": {"300 K": 37, "600 K": 57, "900 K": 65}, "doping_at_that_power_factor_per_cm3": {"300 K": 4e+20, "600 K": 6e+20, "900 K": 7e+20}, "seebeck_coefficient_at_that_power_factor_microvolt_per_K": {"300 K": -170, "600 K": -183, "900 K": -190}, "gap_of_these_bands_eV": 1.07}, "structure": {"cell": {"a": 6.666, "b": 11.697, "c": 7.106, "beta": 111.7}, "sites": [["Nb", "4g", 0, 0.1256, 0], ["Se", "4i", 0.1447, 0, 0.3309], ["Se", "4i", 0.3488, 0, 0.1341], ["Br", "8j", 0.2216, 0.2083, 0.7681]], "relaxed_in": "r²SCAN+rVV10", "starting_structure": "a measured one from the Crystallography Open Database"}, "ground_state": {"method": "r²SCAN+rVV10", "program": "dft", "energy_above_hull_meV_per_atom": 0, "magnetic_order": "none"}, "notes_on_the_results": {"notes": ["The undoped crystal's own electrons and holes change the coefficient by 10 μV/K or more up to 10¹⁸ per cm³ at 900 K, and the second set's often at heavier doping and lower temperature too. Those values hang on the gap, and on giving electrons and holes the same relaxation time. r²SCAN usually makes a gap too narrow. HSE06 gives these bands a gap of 1.73 eV.", "The bands have a gap of 1.07 eV, against a gap of 1.07 eV without spin–orbit coupling.", "Within 0.3 eV of their bottom, the conduction bands have minima at a point near k = (0.24, 0.49, 0.28) (2 valleys). Here k is in the reciprocal axes of the conventional cell. Valleys with a barrier of under 15 meV between them count as one.", "The undoped values hang on the gap, and the coefficient above all on the assumption that electrons and holes have the same relaxation time. At 600 K they hold only for a perfect crystal, since a real one's defects can outnumber so few carriers. At 600 K the coefficient can be tens of μV/K off, since the sums count no state over 18 kT from the Fermi level. At 300 K the gap is too wide for the sums to give them.", "The values without an axis are for grains of all orientations side by side. In so low a symmetry the axes are the conductivity's principal ones, which are found anew at each doping and temperature. It can conduct under 5% as well along the third as it does at best, so the coefficient there is of little use, and a few carriers of the other sign can set it.", "The remaining notes are on the crystal's structure and ground state.", "At its size, the gap in r²SCAN+rVV10 is typically 20 to 40% too narrow, by our tests, and can be under half the real one."]}, "run_times": {"this_property": ["r²SCAN single point, 2 runs (10 atoms): 6 s (36 k-points) and 20 s (180 k-points) on 4 vCPUs (AMD EPYC).", "r²SCAN single point with band energies (10 atoms, 36 k-points, bands at 99 k-points): 8 s on 16 vCPUs (AMD EPYC).", "r²SCAN single point with band energies, 2 runs (10 atoms, 36 k-points): 18 s (bands at 58 k-points) and 18 s (bands at 60 k-points) on 4 vCPUs (AMD EPYC).", "r²SCAN+SOC single point with band energies, 3 runs (10 atoms, 36 k-points): from 21 s (bands at 55 k-points) to 73 s (bands at 293 k-points) on 16 vCPUs (AMD EPYC), summing to 2.5 min.", "BoltzTraP2, band interpolation and Boltzmann transport (10 atoms, 7 bands, 581 irreducible k-points): 5 s on 4 vCPUs (AMD EPYC).", "BoltzTraP2, band interpolation and search for valleys (10 atoms, 7 bands, 581 irreducible k-points): 4 s on 4 vCPUs (AMD EPYC).", "Together these used 47 vCPU-minutes."]}}